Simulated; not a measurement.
{"formula": "CoCu2Al7", "space_group": "P4/mnc", "property": "dilute substitutional solute", "of": {"solute": "Sc"}, "method": {"name": "r²SCAN supercell, relaxed in a fixed cell and corrected for its strain", "program": "dft", "known_error": "In pure non-magnetic metals, plain r²SCAN missed 22 measured heats of solution by 0.13 eV on average and up to 0.5, 32 changes of volume by 0.6 Å³ and up to 3.8, with transition metals' the worst, and 18 bindings with a vacancy by 0.07 eV and up to 0.2, and all three heats at saturation were 0.3 to 0.7 eV too high; no compound was checked."}, "notes": ["One atom of Sc took the place of one of Al or Cu or Co in a supercell of 80 atoms that repeats every 8.8 Å, and the atoms were relaxed in the fixed cell. Each of five unlike sites was calculated.", "An element's sites are numbered in the order in which the structure lists them.", "The remaining notes are on the crystal's structure and ground state.", "r²SCAN puts the magnetic metals Cr, Fe and Co too low in energy beside many of their compounds, so one that has been made can seem unstable, most of all where that element is among its competing phases."], "values": {"replaces": "Al", "site": ["Al", "8g", 0.3442, 0.8442, 0.25], "heat_of_solution_from_its_element_eV": -0.54, "chemical_potential_of_the_replaced_atom_for_that_heat_from_its_element_eV": -0.07, "heat_of_solution_at_saturation_eV": 1.19, "change_of_volume_Å3_per_solute_atom": 7.0}, "structure": {"cell": {"a": 6.254, "c": 14.605}, "sites": [["Co", "4e", 0, 0, 0.2018], ["Cu", "8h", 0.2282, 0.409, 0], ["Al", "4e", 0, 0, 0.3683], ["Al", "8g", 0.3442, 0.8442, 0.25], ["Al", "16i", 0.0867, 0.7042, 0.0999]], "relaxed_in": "r²SCAN", "starting_structure": "a calculated one from the Materials Project"}, "ground_state": {"method": "r²SCAN", "program": "dft", "energy_above_hull_meV_per_atom": 10, "magnetic_order": "none"}, "notes_on_the_results": {"notes": ["Its heat of solution on Al2 is −0.54 eV, counted from hcp Sc (space group P6_3/mmc, ferromagnetic in r²SCAN, unlike the real metal; the moments lower that metal by about 40 meV per Sc atom), so dissolving it gives off heat. That is for the growth of the host that favours the solute most, with a chemical potential, counted from the element at 0 K, of −0.07 eV for Al, in equilibrium with solid CoAl₃ (structure by analogy) and solid Co₂Al₅ from the Materials Project. The heat would be 0.09 eV on Al3, 0.25 eV on Al1, 1.25 eV on Cu and 2.65 eV on Co, in the growth that favours each. So those differences needn't be site preferences. The Sc prefers the site of Al2 to that of Cu by 1.81 eV where the host is grown poorest in Al, and the site of Al2 to that of Cu by 1.78 eV where it is poorest in Cu or Co. At saturation the heat on Al2 is 1.19 eV, with chemical potentials, counted from the elements at 0 K, of −1.73 eV for Sc and −0.07 eV for Al, in equilibrium with solid CoAl₃ (structure by analogy), solid ScCoAl₅ (structure by analogy) and solid Co₂Al₅ from the Materials Project. That heat depends on how stable solid CoAl₃ and solid ScCoAl₅ really are, for which only a predicted structure was used. The higher the heat at saturation, the less dissolves.", "With the Sc on Al2, relaxing moves the nearest atoms: 2 Co by 0.11 Å outwards; 7 Al by 0.06 Å outwards on average. The Sc ends 0.08 Å off the site, and as nearest neighbours has 2 Co at 2.55 Å and 7 Al at 2.80 to 2.93 Å. By the cell's stress and the host's bulk modulus, each atom of Sc would swell the crystal by 7.0 Å³, or 49% of a mean atom's volume. For the fixed cell's strain, 0.01 eV has been taken off its energy there. The Sc has next to no moment.", "On Al3 the Sc would change the volume by +8.0 Å³, and has 1 Co at 2.51 Å, 3 Cu at 2.62 to 2.72 Å and 8 Al at 2.73 to 3.05 Å. On Al1 it would change the volume by +8.4 Å³, and has 1 Co at 2.50 Å, 4 Cu at 2.75 Å and 8 Al at 2.95 Å. On Cu it would change the volume by +16.9 Å³, and has 3 Cu at 2.56 to 3.04 Å and 8 Al at 2.60 to 2.73 Å. On Co it would change the volume by +22.7 Å³, and has 9 Al at 2.57 to 2.74 Å.", "No site between the atoms was calculated. Each cell was relaxed again after the Sc had been pushed 0.3 Å off its place, so that no symmetry could hold it. That gained no more than 0.02 eV. A lower form may still have been missed. Zero-point motion and the entropy of vibrations are left out."]}, "run_times": {"this_property": ["Choice of a supercell: 3 s on 16 vCPUs (AMD EPYC).", "r²SCAN single point, 13 runs: from 25 s (40 atoms, 256 k-points) to 4.1 min (80 atoms, 128 k-points) on 16 vCPUs, summing to 20 min.", "r²SCAN relaxation in a fixed cell, 15 runs (80 atoms, 18 k-points): from 34 s (4 steps) to 4.2 min (5 steps) on 16 vCPUs, summing to 20 min.", "Together these used 11 vCPU-hours.", "Its runs, timed or not, include those on the perfect crystal, but not any shared ones behind its elements' energies and its competing phases."]}}